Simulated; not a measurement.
{"step": "Ir(EtCp)(CO)2* → Ir(EtCp)(CO)* + CO*", "covered_by": "(EtCp)*, 3 in the cell, or 1.9 a nm²", "abbreviations": {"EtCp": "ethylcyclopentadienyl, C7H9"}, "face": "Ir(111)", "about": "Part of a network of reactions for the thermal atomic layer deposition of Ir on itself. The slab was cut from the crystal at rev-vdW-DF2's lattice (a = 3.859 Å), and is 11.1 Å thick, with its lowest 67% of atoms held. In rev-vdW-DF2's tests of this slab with Cl, CO and an adatom, a finer k-mesh than the energies' moved an energy of adsorption by up to 0.02 eV (1.0%), a wider cell (where the site was the same) by 0.05 eV (2.3%), and more held layers by 0.06 eV (2.9%), where the percentages are of those energies' mean size.", "method": "Plane-wave PAW DFT in our DFT code. rev-vdW-DF2 made the structures and vibrations, from starts that learned potentials proposed, and r²SCAN+rVV10, optB88-vdW and RPBE are single points on those structures. optB88-vdW is close kin to rev-vdW-DF2, so their agreement shows little. RPBE has no dispersion, so it binds large fragments too weakly, to the slab and to each other. A star marks what is adsorbed. Energies are electronic, with no zero-point energy unless they say so. PET-MAD ran with D3 dispersion. The slab is Ir150, with its lowest 100 atoms held, in a cell of 1.61 nm² by 30 Å, with a dipole correction. Its k-mesh is 2×2 shifted for structures and 3×3 shifted for energies, which are extrapolated from a Gaussian smearing of 0.2 eV. Each energy had a search for lower electronic states. rev-vdW-DF2's also tested for a magnet, and the other methods have spin only where it found one. In a bond or a structure the slab's atoms are marked (s) and the layer's (l), and z is from the slab's highest atom under the layer alone. Atoms count as bonded within 1.22 times the sum of their covalent radii plus 0.1 Å, and hollows of different stacking aren't told apart. Wavenumbers are with the slab held still, so by the reduced mass the stretch of a bond to one of its atoms is too low, by up to about half where that atom is much the lighter. The layer is held still too, so the stretch of a heavy atom's bond to one of its light atoms can be several times too low. The layer's copies are spectators, and whatever the equation names is added to them. Every structure has that same count, which stay whole on the slab but are arranged anew, and its energy is taken against the layer alone, as its own search arranged it, which needn't be the lowest way. What is added can squeeze the spectators into the rest of a small cell, which can cost more than on a wide face at this coverage. Only a metal atom that is added, bare or in a complex, may bond to spectators, and not if one of its ligands is their like. Any other bond to one counts as another species, and so as another step. Whether such a layer would form, or last at a process's temperature, isn't tested here. Each reactant and product is at its lowest found, in a cell of its own with the whole layer. But Ir(EtCp)(CO)2* was sought by landing the free molecule, so a lower form may lie behind a barrier. A path may pass through such a form, and the values still count from the given one.", "the_layer_alone_in_rev-vdW-DF2": {"copies_by_their_bonds": {"C to 1 Ir (×5)": 3}}, "search": "The learned potential PET-MAD began 18 scans and 40 guesses with the bonds half made, tried tops in 80 further arrangements of the spectators, and refined the lowest. DFT tried 3 of its lowest paths, and a lower one may exist. Moves between sites, of the spectators too, are taken to be faster than the step.", "known_errors": ["Against 15 barriers of small molecules on Ru, Rh, Ir and NiAl, derived from measurements (three are those of functionals that match molecular beams, one of them RPBE), the mean absolute error was 0.41 eV (46% of the mean size) in rev-vdW-DF2, 0.50 (55%) in r²SCAN+rVV10, 0.35 (39%) in optB88-vdW and 0.16 (18%) in RPBE. On average rev-vdW-DF2 put the 7 from the gas 0.56 eV (77%) too low, the 5 splittings on the surface 0.29 eV (31%) too low and the 3 recombinations 0.28 eV (22%) too high. In rev-vdW-DF2, 29 differences between them of over 0.2 eV (0.87 on average) were 58% off, and 86% had the right sign. So rev-vdW-DF2 missed our pass mark (0.2 eV and 25%, with differences under 50% off and 85% right in sign). RPBE met it. Trends between faces are barely tested. No measured case had a halogen, a precursor or a large ligand, or was on Mo or a silicide.", "In all 26 whole reactions that were checked against tabulated enthalpies (of metal halides, carbonyls and RuO₄), all four methods put the way from the gaseous precursor to the film too far uphill, by a mean 1.6 to 1.9 eV a molecule (47% to 57% of the mean size). Their spread doesn't show this error, and how it's shared among the steps is unknown.", "That check is of clean faces. Among spectators only two values were checked, water's binding among O on Ru and CO's barrier to burning among O on Rh (with 0.44 of a layer, against the measured 0.5), and the mean absolute error was 0.18 eV (20% of the mean size) in rev-vdW-DF2, 0.33 (37%) in r²SCAN+rVV10, 0.18 (21%) in optB88-vdW and 0.27 (30%) in RPBE. These are too few for a pass.", "A lower arrangement may exist. A fragment that is no step's reactant has seldom had such a start.", "Of 161 random states and tops on covered faces, a search twice as long from another seed found one lower by over 0.1 eV for 29 (18%), by 1.12 eV at most, and only a higher one for 25. It found one for 1 of the 2 that had none.", "In 14 random cases with no spin in the narrower cells, VASP's r²SCAN+rVV10 gave the saddles' heights over their two ends within 0.008 eV of this program's on average (1.0% of their mean size), and 0.04 eV at worst."], "outcome": "The top is a saddle that was converged on DFT's forces, with a negative curvature along its mode. DFT relaxations from its two sides gave the structures before and after it. Those could stop at 0.05 eV/Å, so either may be a shelf and no true minimum.", "top_above_the_reactants_eV": {"covered": {"rev-vdW-DF2": 0.33, "r²SCAN+rVV10": 0.33, "optB88-vdW": 0.32, "RPBE": 0.34, "range": "0.02 eV, 6% of their mean size (0.01 eV without RPBE)"}, "clean": {"rev-vdW-DF2": 0.19, "r²SCAN+rVV10": 0.17, "optB88-vdW": 0.15, "RPBE": -0.22}}, "top_above_the_free_molecule_eV": {"covered": {"rev-vdW-DF2": -2.65, "r²SCAN+rVV10": -3.19, "optB88-vdW": -2.67, "RPBE": 0.57, "range": "3.76 eV, 166% of their mean size (0.54 eV without RPBE)", "signs": "differ, but only by RPBE's"}, "clean": {"rev-vdW-DF2": -3.44, "r²SCAN+rVV10": -4.04, "optB88-vdW": -3.43, "RPBE": -1.31}}, "rise_of_the_top_from_the_clean_face_eV": {"rev-vdW-DF2": 0.79, "r²SCAN+rVV10": 0.85, "optB88-vdW": 0.76, "RPBE": 1.87, "range": "1.11 eV, 104% of their mean size (0.09 eV without RPBE)", "signs": "agree"}, "entrance": "PET-MAD pressed the molecule through the layer onto the slab and lifted it off in several ways, and DFT relaxed only the highest point of the lowest one or two, with the height of its centre held and springs that keep its bonds from stretching far, which can raise it. A point whose layer then moved by over 0.8 Å is passed over, so the easiest way in may be lower. It lay 5.0 Å from the slab, and at -0.15 eV against the free molecule in rev-vdW-DF2. So no clear barrier over the gas was seen, but the potential may hide one further in. The layer moved by up to 0.3 Å in that relaxation, so a point further in may lie higher.", "rates": {"about": "By transition-state theory, at kT/h over the highest in free energy of the top and the two sides, with no tunnelling, diffusion or count of equivalent paths. Where two fragments meet, a constant is per site, and is to be multiplied by both coverages. The adsorbate's atoms vibrate harmonically on a rigid slab, with imaginary modes and those under 50 cm⁻¹ raised to that, which understates the entropy of what is loosely bound. They leave out the layer's own vibrations and the entropy of its arrangements. The products apart have no energy here, so no rise to them is counted.", "°C": [200, 300, 400], "forward": {"rev-vdW-DF2_zero_point_change_to_the_top_eV": -0.02, "rev-vdW-DF2_prefactor_over_the_top_at_300_°C_per_s": "1.2e+13", "log10_rate_constant_per_s": {"rev-vdW-DF2": [9.8, 10.4, 10.8], "r²SCAN+rVV10": [9.7, 10.4, 10.8], "optB88-vdW": [9.9, 10.5, 10.9], "RPBE": [9.6, 10.3, 10.7], "range": [0.3, 0.2, 0.2], "range_without_RPBE": [0.2, 0.1, 0.1]}}, "from_the_gas": {"about": "Of an ideal gas that is trapped at every collision, and then either leaves or takes this step, on 15 sites a nm². It assumes a free way to where the path begins, which may be a ready hole in the layer, so the real chance may be orders of magnitude lower.", "collisions_per_site_and_s_at_10_Pa": [4400.0, 4000.0, 3700.0], "log10_chance_per_collision_if_the_way_in_is_free": {"rev-vdW-DF2": [0.0, 0.0, 0.0], "r²SCAN+rVV10": [0.0, 0.0, 0.0], "optB88-vdW": [0.0, 0.0, 0.0], "RPBE": [-13.2, -12.1, -11.3], "range": [13.2, 12.1, 11.3], "range_without_RPBE": [0.0, 0.0, 0.0]}}}, "in_rev-vdW-DF2": {"apart": {"Ir(EtCp)(CO)2*": "Ir to 3 Ir; C to 1 Ir (×5)"}, "along_the_path": {"before": {"eV_against_the_top_on_the_structures_mesh": -0.32, "parting_Ir1–C20_Å": 2.08, "bonded": "Ir to 3 Ir; C to 1 Ir (×5)"}, "top": {"eV_against_the_top_on_the_structures_mesh": 0.0, "parting_Ir1–C20_Å": 3.37, "bonded": "Ir to 4 Ir; C to 1 Ir (×5)"}, "after": {"eV_against_the_top_on_the_structures_mesh": -0.18, "parting_Ir1–C20_Å": 3.78, "bonded": "Ir to 4 Ir; C to 1 Ir (×4); C to 2 Ir"}}, "at_the_top": {"bonds_to_the_slab_Å": {"Ir1–Ir(s)": [2.55, 2.56, 3.04, 3.04], "C9–Ir(s)": [2.27], "C10–Ir(s)": [2.17], "C12–Ir(s)": [2.12], "C14–Ir(s)": [2.15], "C20–Ir(s)": [1.86]}, "own_bonds_Å": {"C2–C6": 1.54, "C6–C9": 1.51, "C9–C10": 1.44, "C10–C12": 1.49, "C12–C14": 1.51, "Ir1–C16": 2.09, "C9–C16": 1.52, "C14–C16": 1.51, "Ir1–C18": 1.84, "C18–O19": 1.17, "C20–O21": 1.18}, "bader_charge_e": -0.66, "bader_charges_e": {"Ir1": 0.27, "C2": 0.03, "C6": 0.06, "C9": -0.06, "C10": -0.1, "C12": -0.09, "C14": -0.08, "C16": -0.08, "C18": 0.83, "O19": -1.14, "C20": 0.82, "O21": -1.14}, "work_function_eV": {"the_layer_alone": 3.85, "with_it": 4.16}, "wavenumbers_cm-1": "135i 46 63 67 77 94 100 131 147 155 185 212 230 264 272 374 405 418 430 455 477 483 512 524 588 616 666 735 777 830 846 901 908 931 944 957 1000 1016 1025 1036 1125 1174 1192 1212 1233 1277 1282 1350 1367 1429 1441 1451 1822 1888 2885 2918 2934 2945 2974 2998 3009 3010 3044", "to_the_nearest_spectators_Å": ["H13–H(l) 2.06", "O21–H(l) 2.25", "C20–H(l) 2.29"], "structure_Å": "Ir1 0.00 0.00 1.87; C2 -0.53 3.76 4.44; H3 0.24 4.54 4.55; H4 -0.19 2.87 4.98; H5 -1.45 4.11 4.93; C6 -0.80 3.46 2.96; H7 -1.20 4.36 2.46; H8 -1.56 2.67 2.87; C9 0.44 3.01 2.23; C10 1.52 3.91 1.94; H11 1.48 4.96 2.22; C12 2.82 3.18 1.84; H13 3.62 3.53 2.50; C14 2.42 1.72 1.95; H15 3.18 1.05 2.39; C16 1.05 1.66 2.57; H17 1.11 1.57 3.68; C18 0.20 -1.00 3.40; O19 0.31 -1.67 4.35; C20 -3.03 -1.44 1.55; O21 -3.39 -1.53 2.67; Ir(s) 2.04 1.12 -0.09; Ir(s) -2.06 -1.19 -0.02; Ir(s) 0.69 -1.26 -0.25; Ir(s) -0.76 1.20 -0.26; Ir(s) 0.59 3.51 0.02; Ir(s) 3.37 3.48 -0.19; H(l) 5.44 2.56 2.59; H(l) -5.41 -2.49 2.39; H(l) -1.59 -2.95 2.49"}}, "notes": ["The two faces' tops are bound in unlike ways, so their difference includes a change of path.", "Where a top lies below the reactants or the products, the barrier is only the rise to the higher of those.", "In RPBE the reactant lies above the free molecule at this structure, so barriers and rates from that state mean little there."], "doubts": ["Some of these results are doubtful; see the notes after them."], "notes_on_the_results": {"doubts": ["Ir(EtCp)(CO)2* has a ring that lies on the surface, and holds its Ir by only one carbon, so it's well on the way to splitting.", "Ir(EtCp)(CO)2* on the clean face has a ring that lies on the slab, and holds its Ir by only one carbon, so it's well on the way to splitting."]}, "run_times": ["a search for a fragment's layers with the learned potential PET-MAD (262 atoms): 4,219 s on 16 vCPUs (AMD EPYC).", "anneals by molecular dynamics, and relaxations with a learned potential, and not DFT (198 atoms): 129 s on one shared H100.", "relaxations with a learned potential, and not DFT (198 atoms): 2 s on one shared H100.", "rev-vdW-DF2 relaxation of a slab in our DFT code, 4 runs (198 atoms): 288 to 540 s each on 16 vCPUs (AMD EPYC).", "a run of our DFT code that needed more memory, 2 runs (198 atoms): 354 to 375 s each on 16 vCPUs (AMD EPYC).", "rev-vdW-DF2 single point on a slab in our DFT code, with a search for lower electronic states, 3 runs (198 to 219 atoms): 757 to 1,034 s each on 32 vCPUs (AMD EPYC).", "a search for a fragment's poses with the learned potential PET-MAD (171 atoms): 3,372 s on 16 vCPUs (AMD EPYC).", "a search for a step's saddles with the learned potential PET-MAD, 2 runs (171 to 219 atoms): 1,848 to 6,866 s each on 16 vCPUs (AMD EPYC, Intel Xeon).", "a search for a fragment's poses among spectators with the learned potential PET-MAD (219 atoms): 2,446 s on 16 vCPUs (AMD EPYC).", "rev-vdW-DF2 search for a saddle and its ends in our DFT code, with the learned potential PET-MAD choosing the steps (219 atoms): 5,220 s on 16 vCPUs (Intel Xeon).", "r²SCAN+rVV10 single point on a slab in our DFT code, with a search for lower electronic states (198 atoms): 1,107 s on 16 vCPUs (AMD EPYC).", "optB88-vdW single point on a slab in our DFT code, with a search for lower electronic states (198 atoms): 340 s on 16 vCPUs (AMD EPYC).", "RPBE single point on a slab in our DFT code, with a search for lower electronic states (198 atoms): 311 s on 16 vCPUs (AMD EPYC).", "rev-vdW-DF2 single point on a slab in our DFT code, with a search for lower electronic states (198 atoms): 130 s on 16 vCPUs (AMD EPYC).", "r²SCAN+rVV10 single point on a slab in our DFT code, with a search for lower electronic states (219 atoms): 377 s on 32 vCPUs (AMD EPYC).", "optB88-vdW single point on a slab in our DFT code, with a search for lower electronic states (219 atoms): 140 s on 32 vCPUs (AMD EPYC).", "RPBE single point on a slab in our DFT code, with a search for lower electronic states (219 atoms): 105 s on 32 vCPUs (AMD EPYC).", "rev-vdW-DF2 force constants of an adsorbate by finite differences in our DFT code, 4 runs (219 atoms): 1,813 to 2,841 s each on 16 vCPUs (AMD EPYC, Intel Xeon)."]}